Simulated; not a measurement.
{"formula": "LuNi", "space_group": "Pnma", "property": "relaxed structure and ground state", "method": {"name": "PBEsol", "program": "VASP 6.6.1", "in_general": "The crystal is relaxed with density functional theory in VASP, a plane-wave PAW code, using PBEsol, a GGA functional, with spin. DFT starts from a learned potential's guess (PET-MAD or PET-OMat) where that lies near the starting structure, and from the starting structure too where the guess goes far. A few collinear magnetic orders are tried wherever a moment survives, and the relaxation keeps the starting symmetry unless such an order lowers it. All this is at 0 K, for perfectly ordered crystals, without zero-point energy, spin–orbit coupling, a Hubbard U or long-range dispersion forces. VASP gives the energies, forces and stresses, and our own optimiser moves the atoms and the cell, with the stress corrected for the finite cutoff."}, "values": {"volume_Å3_per_atom": 18.01, "density_g_per_cm3": 10.77, "formation_energy_eV_per_atom": -0.477, "band_gap_eV": 0.0, "magnetic_order": "none"}, "structure": {"cell": {"a": 6.828, "b": 4.012, "c": 5.259}, "sites": [["Lu", "4c", 0.1794, 0.25, 0.1315], ["Ni", "4c", 0.0368, 0.25, 0.6269]], "relaxed_in": "PBEsol", "starting_structure": "a calculated one from the Materials Project", "before_relaxation": {"space_group": "Pnma", "cell": {"a": 6.887, "b": 4.015, "c": 5.297}, "sites": [["Lu", "4c", 0.1798, 0.25, 0.1321], ["Ni", "4c", 0.0355, 0.25, 0.626]]}}, "notes_on_the_results": {"notes": ["Relaxed LuNi: space group Pnma, 8 atoms in the primitive cell, 18.01 Å³ per atom, 10.77 g/cm³", "Neighbours: Lu has 7 Ni at 2.78 to 2.83 Å and 8 Lu (4 at 3.45, 2 at 3.46 and 2 at 3.63 Å). Ni has 2 Ni at 2.46 Å (109° apart) and 7 Lu at 2.78 to 2.83 Å.", "Formation energy: −0.477 eV per atom, from hcp Lu (space group P6_3/mmc) and ferromagnetic fcc Ni (space group Fm-3m).", "Magnetism: no moments. No lower state came from starting with parallel spins.", "Band gap (PBEsol): none, so it is a metal. The density of states at the Fermi level, averaged over about 0.1 eV, is 0.64 per eV per atom."]}, "run_times": {"this_calculation": ["VASP, PBEsol single point, 4 runs (8 atoms): from 44 s (160 k-points, light settings) to 9.2 min (160 k-points, spin-polarised, light settings) on 16 vCPUs, summing to 14 min.", "The learned potential PET-OMat, finite-difference Hessian to precondition DFT's relaxation, 2 runs (8 atoms): 7 to 9 s each on 4 vCPUs (Intel Xeon).", "VASP, PBEsol relaxation, 2 runs (8 atoms): 7.8 min (300 k-points, 3 steps) and 12 min (120 k-points, 4 steps) on 16 vCPUs.", "VASP, PBEsol single point with band energies (8 atoms, 300 k-points, bands at 170 k-points): 8.4 min on 16 vCPUs (Intel Xeon).", "Together these used 11 vCPU-hours."]}}